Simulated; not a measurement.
{"formula": "Ba2Sr2Pt3", "space_group": "C2/m", "property": "Bader charges", "method": {"name": "r²SCAN, with Bader's analysis of the density", "program": "our DFT code", "known_error": "In our tests on over 100 crystals, our DFT code's and VASP's mean charges of an element differed by 0.01 e in the median, and by about 0.3 e at most, in perchlorates, where our DFT code's match a calculation with all the electrons."}, "notes": ["Sites are numbered by element in the order of the structure's list, and are given only where an element's atoms differ by 0.05 e or more.", "A Bader charge is not an oxidation state: in a salt it's usually smaller, and in an alloy it also counts how the atoms share the space.", "Our own script averages the atoms' charges, and gives any maximum of the density on a bond between two like atoms of a non-metal or metalloid to those atoms.", "Electrons between the atoms, as in an electride, count as an atom's unless the density has a maximum there.", "The values leave out spin–orbit coupling."], "values": {"mean_charges_e": {"Ba": 1.19, "Sr": 1.25, "Pt": -1.63}, "charges_of_unlike_sites_e": {"Pt1": -1.89, "Pt2": -1.5}, "mean_basin_volumes_Å3": {"Ba": 28.2, "Sr": 23.0, "Pt": 39.7}}, "structure": {"cell": {"a": 15.996, "b": 4.872, "c": 5.897, "beta": 105.29}, "sites": [["Ba", "4i", 0.3609, 0, 0.9256], ["Sr", "4i", 0.114, 0, 0.5511], ["Pt", "2a", 0, 0, 0], ["Pt", "4i", 0.2702, 0, 0.3561]], "relaxed_in": "r²SCAN", "starting_structure": "a calculated one from the Alexandria database"}, "ground_state": {"method": "r²SCAN", "program": "our DFT code", "energy_above_hull_meV_per_atom": 84, "magnetic_order": "none"}, "run_times": {"this_property": ["Our DFT code, r²SCAN single point with Bader charges (7 atoms, 392 k-points): 10 s on 16 vCPUs (Intel Xeon)."]}}